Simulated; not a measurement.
{"formula": "C6H10Cl2N4", "space_group": "P2_1/c", "property": "electric field gradients and quadrupole couplings", "method": {"name": "r²SCAN+rVV10", "program": "dft", "known_error": "In our tests on 74 crystals, 83 quadrupole couplings of various elements lay typically 10% from the measured ones, and within 25% four times in five, though small ones can be far off."}, "notes": ["The gradients are for atoms at rest. Vzz is the tensor's principal value of largest size. A coupling is the size of eQVzz/h, for the isotope's tabulated quadrupole moment Q (Stone, IAEA, INDC(NDS)-0833, 2021). A site's number counts its element's sites in the structure's order.", "Our tests had no ²H, and no ¹⁴N in a molecule. Where water or a CH₃, NH₃ or NH₄ group turns, a measured coupling is an average, and can be far smaller."], "caution": "The crystal's structure or ground state is in some doubt; see the notes after the results.", "structure": {"cell": {"a": 5.298, "b": 7.274, "c": 11.641, "beta": 108.35}, "sites": [["C", "4e", 0.0135, 0.1461, 0.4201], ["C", "4e", 0.1654, 0.6543, 0.0038], ["C", "4e", 0.1697, 0.5089, 0.927], ["H", "4e", 0.0952, 0.6004, 0.6607], ["H", "4e", 0.1391, 0.2258, 0.7941], ["H", "4e", 0.3032, 0.5154, 0.8731], ["H", "4e", 0.331, 0.5939, 0.569], ["H", "4e", 0.4322, 0.6936, 0.4534], ["N", "4e", 0.0243, 0.2133, 0.8497], ["N", "4e", 0.3193, 0.7014, 0.5106], ["Cl", "4e", 0.3732, 0.1439, 0.1816]], "relaxed_in": "r²SCAN+rVV10", "starting_structure": "a measured one from the Crystallography Open Database"}, "values": {"sites": {"C1": {"Vzz_1e21_V_per_m2": 3.43, "asymmetry": 0.73}, "C2": {"Vzz_1e21_V_per_m2": 3.57, "asymmetry": 0.66}, "C3": {"Vzz_1e21_V_per_m2": -0.52, "asymmetry": 0.31}, "H1": {"Vzz_1e21_V_per_m2": 3.11, "asymmetry": 0.2, "isotope": "2H", "quadrupole_coupling_size_MHz": 0.215, "highest_NQR_line_MHz": 0.172}, "H2": {"Vzz_1e21_V_per_m2": 3.08, "asymmetry": 0.16, "isotope": "2H", "quadrupole_coupling_size_MHz": 0.213, "highest_NQR_line_MHz": 0.169}, "H3": {"Vzz_1e21_V_per_m2": 2.74, "asymmetry": 0.11, "isotope": "2H", "quadrupole_coupling_size_MHz": 0.19, "highest_NQR_line_MHz": 0.147}, "H4": {"Vzz_1e21_V_per_m2": 2.93, "asymmetry": 0.21, "isotope": "2H", "quadrupole_coupling_size_MHz": 0.203, "highest_NQR_line_MHz": 0.163}, "H5": {"Vzz_1e21_V_per_m2": 2.9, "asymmetry": 0.18, "isotope": "2H", "quadrupole_coupling_size_MHz": 0.201, "highest_NQR_line_MHz": 0.16}, "N1": {"Vzz_1e21_V_per_m2": -5.07, "asymmetry": 0.47, "isotope": "14N", "quadrupole_coupling_size_MHz": 2.51, "highest_NQR_line_MHz": 2.18}, "N2": {"Vzz_1e21_V_per_m2": -4.31, "asymmetry": 0.6, "isotope": "14N", "quadrupole_coupling_size_MHz": 2.13, "highest_NQR_line_MHz": 1.92}, "Cl": {"Vzz_1e21_V_per_m2": -3.19, "asymmetry": 0.32, "Vzz_axis": "at 88° to the line to its nearest atom, an H", "isotope": "35Cl", "quadrupole_coupling_size_MHz": 6.31, "highest_NQR_line_MHz": 3.21}}}, "ground_state": {"method": "r²SCAN+rVV10", "program": "dft", "energy_above_hull_meV_per_atom": 154, "magnetic_order": "none"}, "notes_on_the_results": {"notes": ["By Löwdin's projections, Cl's p orbital along the axis of Vzz holds 1.95 electrons, and the two across it 1.86 each on average. These counts move charge from anions to cations, so they compare only between sites with like neighbours, and to about 0.03 electron. In our tests an imbalance of under 0.2 electron followed the gradient poorly.", "The remaining notes are on the crystal's structure and ground state.", "In our tests on crystals of molecules, so narrow a gap in r²SCAN+rVV10 was typically 25 to 40% narrower than HSE06's, which may itself be too narrow."]}, "run_times": {"this_property": ["r²SCAN+rVV10 single point with electric field gradients (44 atoms, 105 k-points): 14 s on 16 vCPUs (AMD EPYC).", "r²SCAN+rVV10 single point (44 atoms, 105 k-points): 23 s on 16 vCPUs (AMD EPYC).", "Together these used 9.9 vCPU-minutes."]}}